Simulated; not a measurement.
{"formula": "NiTe2", "space_group": "P-3m1", "property": "relaxed structure and ground state", "method": {"name": "revPBE", "program": "dft", "in_general": "The crystal is relaxed with density functional theory in a plane-wave PAW code, using revPBE, a GGA functional, with spin. DFT starts from a learned potential's guess (PET-MAD or PET-OMat) where that lies near the starting structure, and from the starting structure too where the guess goes far. A few collinear magnetic orders are tried wherever a moment survives, and the relaxation keeps the starting symmetry unless such an order lowers it. All this is at 0 K, for perfectly ordered crystals, without zero-point energy, spin–orbit coupling, a Hubbard U or long-range dispersion forces."}, "values": {"volume_Å3_per_atom": 24.07, "density_g_per_cm3": 7.22, "formation_energy_eV_per_atom": -0.196, "band_gap_eV": 0.0, "magnetic_order": "none"}, "structure": {"cell": {"a": 3.914, "c": 5.444}, "sites": [["Ni", "1a", 0, 0, 0], ["Te", "2d", "1/3", "2/3", 0.2406]], "relaxed_in": "revPBE", "starting_structure": "a measured one from the Crystallography Open Database", "before_relaxation": {"space_group": "P-3m1", "cell": {"a": 3.869, "c": 5.308}, "sites": [["Ni", "1a", 0, 0, 0], ["Te", "2d", "1/3", "2/3", 0.25]]}}, "measured": ["Measured at an unlisted temperature: a = 3.869 Å and c = 5.308 Å (Tengner, Zeitschrift für anorganische und allgemeine Chemie 239, 126, 1938; COD 1539163). Cells that old were often given in kX units, and so may be 0.2% too short. The relaxed volume is 5.0% larger. In the measured cell, the relaxed fractional coordinates put every atom within 0.05 Å of its measured place."], "notes_on_the_results": {"notes": ["Relaxed NiTe₂: space group P-3m1, 3 atoms in the primitive cell, 24.07 Å³ per atom, 7.22 g/cm³", "Neighbours: Ni has 6 Te at 2.61 Å [NiTe₆ octahedron, angles 83 to 97°]. Te has 3 Ni at 2.61 Å. The shortest Ni–Ni distance is 3.91 Å.", "The strongest bonds, judged by their lengths, form layers, and the shortest contact between those is Te–Te at 3.62 Å.", "Formation energy: −0.196 eV per atom, from ferromagnetic fcc Ni (space group Fm-3m) and trigonal Te (space group P3_121).", "Magnetism: no moments. No lower state came from starting with parallel or opposed spins.", "Band gap (revPBE): none, so it is a metal. The density of states at the Fermi level, averaged over about 0.1 eV, is 0.55 per eV per atom."]}, "run_times": {"this_calculation": ["revPBE single point, 9 runs: from 4 s (3 atoms, 486 k-points, light settings) to 11 s (6 atoms, 288 k-points, spin-polarised, light settings) on 4 vCPUs, summing to 58 s.", "revPBE relaxation (3 atoms, 700 k-points, 8 steps): 9 s on 4 vCPUs (AMD EPYC).", "revPBE relaxation (3 atoms, 3,468 k-points, 6 steps): 8 s on 16 vCPUs (AMD EPYC).", "revPBE single point with band energies (3 atoms, 700 k-points, bands at 377 k-points): 8 s on 4 vCPUs (AMD EPYC).", "Together these used 7.1 vCPU-minutes."]}}